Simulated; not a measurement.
{"formula": "La6NiTe2", "space_group": "P-62m", "property": "magnetic moments under pressure", "method": {"name": "r²SCAN+rVV10, from cells of slightly less and more volume with the shape and atoms relaxed, at 0 K", "program": "dft", "known_error": "In our tests of r²SCAN on three strongly magnetic metals, the net moment's fall with pressure was within 12% of the measured one in two of them, but three times too small in YFe₂, and in 29 crystals whose d ln m/d ln V was 1 or more, another meta-GGA found no magnetic order in half, and typically differed by a factor of two in the rest."}, "notes": ["The values leave out spin–orbit coupling."], "caution": "Some of these results are doubtful; see the notes after them.", "values": {"log_moment_slope_with_log_volume": 6.97, "hydrostatic_bulk_modulus_GPa": 46.0}, "structure": {"cell": {"a": 8.797, "c": 4.06}, "sites": [["La", "3f", 0.4205, 0, 0], ["La", "3g", 0.7631, 0, 0.5], ["Ni", "1a", 0, 0, 0], ["Te", "2d", "1/3", "2/3", 0.5]], "relaxed_in": "r²SCAN+rVV10", "starting_structure": "a calculated one from the Alexandria database"}, "ground_state": {"method": "r²SCAN+rVV10", "program": "dft", "energy_above_hull_meV_per_atom": 16, "magnetic_order": "ferromagnetic"}, "notes_on_the_results": {"notes": ["With 2% less and more volume (steps of 0.02 in ln V), and the shape and atoms relaxed, in the same magnetic order, the pressure changes by +0.95 and −0.89 GPa, which is a bulk modulus of 46.0 GPa. Each 1% of volume changes a by 0.31% and c by 0.38%.", "The integral of the spin density's size, which is 0.25 μB per atom, changes by −15.30% when squeezed and by +12.56% when stretched, so d ln m/d ln V is 6.97. The net moment changes by −0.072 and +0.007 μB per formula unit.", "Its elastic constants didn't settle whether the structure is mechanically stable, and these results are for it with its symmetry kept.", "The remaining notes are on the crystal's structure and ground state.", "DFT often gives a metal weak moments that the real one lacks, so this one's may not be real.", "In its magnetic order, a distortion shifts atoms by up to 0.03 Å, which is averaged out in the structure that is given."]}, "run_times": {"this_property": ["r²SCAN+rVV10 relaxation in a fixed cell, 8 runs (9 atoms, 360 k-points, spin-polarised): from 1.9 min (2 steps) to 4.6 min (3 steps) on 16 vCPUs (AMD EPYC), summing to 26 min."]}}